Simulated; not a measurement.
{"formula": "AgBiP2Se6", "space_group": "R-3", "property": "point defect", "of": {"defect": "F on Se's site", "site": ["Se", "18f", 0.0009, 0.3746, 0.6274]}, "method": {"name": "r²SCAN+rVV10 supercell at one k-point, searched from several starting structures in PBEsol, corrected for its size, and set against HSE06's band edges", "program": "VASP 6.6.1, with our DFT code for the band edges and the permittivity, and pydefect 0.10.1 for the correction", "known_error": "Twenty donors' levels were 0.15 eV from measured ones on average, but the seven deeper than 0.1 eV were 0.4 off and the worst 1.4; formation energies were 0.5 eV off for Schottky and Frenkel pairs, nearly all in halides, and a like calculation of neutral oxygen vacancies was 0.8 eV off."}, "notes": ["Only the nearest neighbours are listed, so longer bonds may be left out.", "The remaining notes are on the crystal's structure and ground state.", "r²SCAN+rVV10 puts Cu's and Ag's filled d levels too high, so such a compound's gap is typically 0.6 to 1.1 eV too narrow, and can close.", "With spin–orbit coupling a gap in r²SCAN+rVV10 is usually too narrow, so it needn't be nearer the real one than the gap without."], "caution": "Some of these results are doubtful; see the notes after them.", "values": {"host_band_gap_eV": 2.04, "stable_charges": [1, -1], "transition_levels": [{"charges": "+1/-1", "above_valence_band_eV": 0.87, "below_conduction_band_eV": 1.17}], "formation_energy_with_fermi_level_at_valence_band_top_eV": {"+1": 0.24, "-1": 1.98}, "formation_energy_with_fermi_level_in_mid_gap_eV": 0.96, "growth_for_these_energies": {"favours_the_defect": "most", "chemical_potentials_from_elements_at_0_K_eV": {"F": -3.39, "Se": -0.25}, "in_equilibrium_with": ["solid Ag₃P₁₁ from the Materials Project", "solid Bi₂Se₃ from the Materials Project", "solid PF₅ from the Materials Project", "solid AgBiSe₂ from the Materials Project"]}}, "structure": {"cell": {"a": 6.665, "c": 40.044}, "sites": [["Ag", "6c", 0, 0, 0.0932], ["Bi", "6c", 0, 0, 0.4125], ["P", "6c", 0, 0, 0.2223], ["P", "6c", 0, 0, 0.2789], ["Se", "18f", 0.0009, 0.3746, 0.6274], ["Se", "18f", 0.0113, 0.6475, 0.8716]], "relaxed_in": "r²SCAN+rVV10", "starting_structure": "a measured one from the Crystallography Open Database"}, "ground_state": {"method": "r²SCAN+rVV10", "program": "our DFT code", "energy_above_hull_meV_per_atom": 0, "magnetic_order": "none"}, "notes_on_the_results": {"notes": ["Charges from +3 to −1 were calculated, in a supercell of 60 atoms whose images lie 11.5 Å apart. There, at one mean-value k-point, away from Γ, VASP relaxed 16 defect structures with PBEsol, and then, with r²SCAN+rVV10, the best at each charge that the defect held. A relaxation stops, often at its first step in the second functional, once it is predicted to gain under 4 meV more in the first or 8 meV in the second, and that gain is counted. One that runs out of steps may have up to 50 meV left. The size correction (after Kumagai and Oba) uses a static permittivity taken as 8 to 25 by axis. In our DFT code's perturbation theory with r²SCAN a polar vibration is too near zero in frequency to fix the permittivity, and that vibration is taken as real and very soft. Of two sites it is on the one that is lowest at a charge of +1, by 0.06 eV in PBEsol. Its other charges were started only there, and on another site its levels may differ.", "Aligned by the mean electrostatic potential, HSE06's valence-band top lies 0.21 eV below r²SCAN+rVV10's, and its conduction-band bottom 0.20 eV above r²SCAN+rVV10's, whose gap is 1.63 eV with the supercell's settings. These values leave out spin–orbit coupling, which narrows the ground state's gap by 0.36 eV. Unless it is said below, a deep level stays put while those edges move, so its depth changes by that edge's shift.", "The level (+1/−1) takes more than one electron at once (negative U), and there the charge 0 lies 0.30 eV higher with its hole self-trapped (and its self-interaction taken out).", "At a charge of +1, it has 1 P at 1.62 Å, where Se had 1 P at 2.19 Å, and lies 0.8 Å off the site. At a charge of −1, it has 1 Bi at 2.13 Å, where Se had 1 P at 2.19 Å (of which 1 P is now 2.78 Å away), and lies 1.1 Å off the site.", "The following capture's numbers are only for information, and aren't settled, since one of its two states is never stable. At a charge of 0 the defect can capture an electron from the conduction-band bottom, which frees 1.47 eV. The atoms then move, by 9.2 amu^½ Å in mass-weighted distance, and give 0.33 eV to phonons, so the emission peaks at 1.14 eV. Of that relaxation, 0.14 eV is the correction for the cell's size, mostly for the ions' polarisation beyond it. The motion and its forces are only those within the cell. By the forces that set off that motion, the phonons' mean energy is 25 meV, and so the Huang–Rhys factor is 13. That makes the band 0.21 eV wide at half its height in the cold, and 0.32 eV at 300 K. The two states' parabolas cross 0.99 eV up, which is the classical barrier to capture without light. Any error in HSE06's gap passes into these energies. This capture is at the level (0/−1), 0.58 eV above the valence-band top and 1.47 eV below the conduction-band bottom. That isn't among the levels above, since the state at a charge of 0 misses being stable by 0.30 eV where it comes nearest. In that state the hole traps itself. 33% of its orbital is on one Ag, with 47% in all on four Se nearby. The Ag's 6 bonds to Se, of 2.76 to 3.12 Å, change by between −0.40 and +0.19 Å. The Ag moves 0.36 Å relative to those neighbours.", "With the Fermi level at the valence-band top, the formation energy is 1.41 eV at a charge of 0. By these runs that charge is never stable.", "F₂ is taken as no richer than at 1000 K and 1 bar, and all else is at 0 K. With the Fermi level less than 0.06 eV below the conduction-band bottom its energy is below zero, so it would form until it had pushed the Fermi level back.", "The remaining notes are on the crystal's structure and ground state.", "The ground state's band edges weren't searched for again with spin–orbit coupling, so its gap with that may be too wide."]}, "run_times": {"this_property": ["Our DFT code, r²SCAN single point (20 atoms, 25 k-points): 11 s on 4 vCPUs (AMD EPYC).", "Our DFT code, r²SCAN single point (20 atoms, 98 k-points): 10 s on 16 vCPUs (AMD EPYC).", "Our DFT code, r²SCAN single point with band energies, 3 runs (20 atoms, 25 k-points): from 8 s (bands at 19 k-points) to 10 s (bands at 41 k-points) on 16 vCPUs (AMD EPYC), summing to 27 s.", "Our DFT code, r²SCAN single point with band energies (20 atoms, 49 k-points, bands at 4 k-points): 20 s on 4 vCPUs (AMD EPYC).", "Our DFT code, HSE06 single point with band energies (20 atoms, 25 k-points, bands at 3 k-points): 3.7 min on 16 vCPUs (AMD EPYC).", "Our DFT code, r²SCAN DFPT Γ-point phonons, permittivity and Born charges with their ground state (20 atoms, 32 k-points, further k-points of its own for the field's response): 3.4 min on 16 vCPUs (AMD EPYC).", "pydefect, finite-size charge corrections, 39 runs: 2 to 4 s each on 4 vCPUs, summing to 89 s.", "Its runs, timed or not, include those on the perfect crystal, and any on an element, but not those behind its hull of competing phases."]}}